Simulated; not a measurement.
{"formula": "LaVF5", "space_group": "C2/c", "property": "band gap and magnetic moments under pressure", "method": {"name": "r²SCAN+U (U = 1 eV on V), from cells of slightly less and more volume with the shape and atoms relaxed, at 0 K", "program": "dft", "known_error": "In our tests of r²SCAN on nine mostly stiff crystals without moments, the gap's dE/d ln V was on average 1.0 eV from the measured one and its dE/dP 7 meV per GPa, though a soft crystal's error per GPa can be many times that, and those tests say nothing of a magnet's slopes."}, "notes": ["The remaining notes are on the crystal's structure and ground state.", "In our tests on five chlorides and bromides, the gap in r²SCAN with a U was up to 1.5 eV too narrow. We have tested no fluoride, whose gap may be several eV too narrow.", "r²SCAN+U can choose the wrong magnetic order, or give one to a crystal that really has none."], "caution": "Some of these results are doubtful; see the notes after them.", "structure": {"cell": {"a": 9.493, "b": 6.835, "c": 8.022, "beta": 115}, "sites": [["La", "4e", 0, 0.4455, 0.25], ["V", "4a", 0, 0, 0], ["F", "4e", 0, 0.091, 0.25], ["F", "8f", 0.0086, 0.3053, 0.969], ["F", "8f", 0.2371, 0.0226, 0.6209]], "relaxed_in": "r²SCAN+U (U = 1 eV on V)", "starting_structure": "a calculated one from the Alexandria database"}, "values": {"gap_slope_with_pressure_meV_per_GPa": -5.4, "gap_slope_with_log_volume_eV": 0.43, "least_direct_gap_slope_with_log_volume_eV": 0.37, "log_moment_slope_with_log_volume": 0.02, "hydrostatic_bulk_modulus_GPa": 80.3}, "ground_state": {"method": "r²SCAN+U", "program": "dft", "energy_above_hull_meV_per_atom": 103, "band_gap_eV": 2.16, "magnetic_order": "ferromagnetic", "kind_of_order_is_decided_in_this_method": false}, "notes_on_the_results": {"notes": ["With 2% less and more volume (steps of 0.02 in ln V), and the shape and atoms relaxed, in the same magnetic order, the pressure changes by +1.65 and −1.57 GPa, which is a bulk modulus of 80.3 GPa. Each 1% of volume changes a by 0.26%, b by 0.39% and c by 0.33%, and the angles too.", "The r²SCAN+U gap changes by −8 meV when squeezed and by +9 meV when stretched, so dE/d ln V is 0.43 eV and dE/dP is −5.4 meV per GPa.", "The least direct gap changes by −7 meV when squeezed and by +8 meV when stretched, so its dE/d ln V is 0.37 eV and its dE/dP is −4.5 meV per GPa.", "The integral of the spin density's size, which is 0.44 μB per atom, changes by −0.03% when squeezed and by +0.03% when stretched, so d ln m/d ln V is 0.02. The net moment doesn't change.", "A slope of under 1 eV in the volume is within the method's error, so even its sign is unsure.", "The remaining notes are on the crystal's structure and ground state.", "The magnetic order is undecided, since the lowest states are too close to rank with confidence."]}, "run_times": {"this_property": ["r²SCAN+U relaxation in a fixed cell, 7 runs (14 atoms, 189 k-points, spin-polarised): from 40 s to 95 s (both of those: 3 steps) on 16 vCPUs (Intel Xeon), summing to 6.5 min.", "r²SCAN+U single point with band energies, 3 runs (14 atoms, 189 k-points, bands at 61 k-points, spin-polarised): 21 to 22 s each on 16 vCPUs (Intel Xeon), summing to 65 s.", "Together these used 2.0 vCPU-hours."]}}